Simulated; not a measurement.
{"formula": "Rb4YNp3O12", "space_group": "Im-3m", "property": "relaxed structure and formation energy", "method": {"name": "r²SCAN", "program": "dft", "known_error": "On compounds of Pa to Cm in our tests, with or without rVV10, it missed over 50 measured formation enthalpies by 0.07 to 0.08 eV per atom and 147 volumes by 2.2% on average."}, "notes": ["A learned potential took the relaxation's first steps, and DFT finished it. No distortion of lower symmetry was looked for, except any that an order of spins or orbitals brings, so the crystal may be unstable against one.", "The values with spin–orbit coupling rest on a further run, with no atom moved and the spins started along c. All the others leave it out. With Pa to Cm we haven't tested the coupling's effect on the formation energy against measurement, and it can differ much between functionals and between programs.", "The hull is built from a list of measured and predicted phases of these elements, in the same method. Most of those were relaxed by a learned potential and then loosely by DFT, which in a few left the potential's cell as it was.", "In our tests the cohesive energies of 22 transition metals missed by 0.4 eV per atom on average, and a compound carries its elements' errors in proportion.", "In our tests the cohesive energies of Th to Cm missed by up to 1 eV per atom.", "A label such as O1 counts that element's sites, in the structure's order.", "The formation energy is relative to bcc Rb, hcp Y (ferromagnetic in r²SCAN, unlike the real metal; the moments lower that metal by about 40 meV per Y atom), α-Np and O₂ molecules.", "Our list of phases has no other structure of this formula, so none was compared.", "A partly filled 5f shell has several states in r²SCAN, and a calculation can end in one that is up to 0.1 eV per atom above the lowest, with another gap and another ranking of the magnetic orders.", "The moments on neptunium are the spins alone, without the orbital moment, which opposes the spin and is usually as large or larger. The real moments on neptunium, and their order, may be quite different, or they may vanish.", "Neptunium has no stable isotope, so this crystal is radioactive.", "Its two gaps alone don't show whether spin–orbit coupling has inverted the bands.", "With spin–orbit coupling a gap in r²SCAN is usually too narrow, unless the bands are inverted, so it needn't be nearer the real one than the gap without.", "r²SCAN can choose the wrong magnetic order, or give one to a crystal that really has none."], "caution": "Some of these results are doubtful; see the notes after them.", "values": {"formation_energy_eV_per_atom": -2.968, "energy_above_hull_meV_per_atom": 20, "cohesive_energy_eV_per_atom": 5.68, "band_gap_eV": 0.44, "density_g_per_cm3": 6.97, "volume_Å3_per_atom": 15.89, "magnetic_order": "ferrimagnetic", "kind_of_order_is_decided_in_this_method": false, "net_moment_μB_per_formula_unit": 2.0, "formation_energy_with_spin_orbit_eV_per_atom": -3.003, "band_gap_with_spin_orbit_eV": 0.19, "dimensions_of_bonding": 3, "is_polar": false, "nearest_neighbours_Å": {"Np–O": 2.01, "Y–O": 2.29, "Rb–O": 3.04}, "neighbours": {"Rb": "12 O at 3.04 Å [RbO₁₂ cuboctahedron]", "Y": "6 O at 2.29 Å [YO₆ octahedron]", "Np": "6 O (2 at 2.01 and 4 at 2.15 Å) [NpO₆ octahedron]", "O1": "2 Np at 2.15 Å (180° apart) and 4 Rb at 3.04 Å", "O2": "1 Np at 2.01 Å, 1 Y at 2.29 Å and 4 Rb at 3.04 Å"}, "shortest_distances_of_other_pairs_Å": {"Rb–Y": 3.72, "Rb–Np": 3.72}, "lowest_mixture_of_other_formulas": [{"formula": "Rb2NpO4", "space_group": "I4/mmm", "share_of_atoms": 0.7, "formation_energy_eV_per_atom": -2.708, "structure_is_from": "the Materials Project"}, {"formula": "YNpO4", "space_group": "R-3m", "share_of_atoms": 0.3, "formation_energy_eV_per_atom": -3.639, "structure_is_from": "Alexandria"}], "energy_above_that_mixture_meV_per_atom": 20}, "structure": {"cell": {"a": 8.599}, "sites": [["Rb", "8c", 0.25, 0.25, 0.25], ["Y", "2a", 0, 0, 0], ["Np", "6b", 0, 0.5, 0.5], ["O", "12d", 0.25, 0, 0.5], ["O", "12e", 0.2667, 0, 0]], "relaxed_in": "r²SCAN", "before_relaxation": {"source": "a calculated one from the Alexandria database", "space_group": "Im-3m", "cell": {"a": 8.667}, "sites": [["Rb", "8c", 0.25, 0.25, 0.25], ["Y", "2a", 0, 0, 0], ["Np", "6b", 0, 0.5, 0.5], ["O", "12d", 0.25, 0, 0.5], ["O", "12e", 0.2669, 0, 0]]}}, "notes_on_the_results": {"notes": ["Through its 6 O, Y shares corners with 6 Np. Through its 6 O, Np shares corners with 2 Y and 4 Np (Np–O–Np 180°). That count leaves out Rb.", "The magnetic order is undecided, since the lowest states are too close to rank with confidence.", "The gap depends on the order: in r²SCAN and on the same k-points, another state, with opposed spins and no net moment, has a gap that is 0.16 eV wider.", "A distortion to a lower symmetry shifts atoms by up to 0.08 Å, which is averaged out in the structure that is given. Before that averaging, 2/3 of Np has 6 O (2 at 2.01, 2 at 2.07 and 2 at 2.15 Å) and 1/3 has 6 O (2 at 1.99 and 4 at 2.23 Å).", "Whether the band gap is direct is left open, since the calculated cell is nearly 4 copies of a smaller one, whose bands it folds together. r²SCAN puts the filled 5f levels of neptunium too high and the empty ones too low, so the real gap may be much wider than r²SCAN's, as it was by 1.5 to 2 eV in our tests of three dioxides."]}, "run_times": {"relaxation_and_ground_state": ["The learned potential PET-OMat, first guess at the structure, which DFT may not use (20 atoms): 10 s on 4 vCPUs (AMD EPYC).", "r²SCAN single point, 12 runs (20 atoms): from 27 s (5×5×5 k-mesh, light settings) to 1.7 min (4×4×4 k-mesh, spin-polarised, light settings) on 4 vCPUs, summing to 12 min.", "r²SCAN single point, 21 runs (spin-polarised): from 18 s (20 atoms, 3×3×3 k-mesh) to 3.4 min (40 atoms, 64 k-points, light settings) on 16 vCPUs, summing to 23 min.", "r²SCAN relaxation, 6 runs (spin-polarised): from 34 s (20 atoms, 5×5×5 k-mesh, 4 steps) to 14 min (40 atoms, 75 k-points, 4 steps) on 16 vCPUs, summing to 35 min.", "r²SCAN single point with band energies, 3 runs (20 atoms, spin-polarised): from 24 s (32 k-points, bands at 13 k-points) to 1.9 min (108 k-points, bands at 141 k-points) on 16 vCPUs (Intel Xeon), summing to 4.0 min.", "r²SCAN+SOC single point with band energies, 2 runs (20 atoms, 32 k-points): 3.9 min (bands at 13 k-points) and 44 min (with a search for the band edges over many further k-points) on 16 vCPUs (Intel Xeon).", "Together these used 30 vCPU-hours."]}}